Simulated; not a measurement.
{"film": "amorphous InGaZnO₄", "defect": "one added H", "method": "Plane-wave PAW DFT in VASP 6.6.1, with the potentials In_d, Ga_d_GW, Zn, O and H, at 450 eV, in a periodic amorphous cell of about 72 metal atoms, made self-consistent at the one k-point (¼, ¼, ¼). Each run begins with a rough one in PBEsol, which in a charged cell gives a BRMIX warning, as it starts from neutral atoms. Every run is a single point at a structure that r²SCAN relaxed in our DFT code, in a cell that a learned potential had quenched. A defect's structure is a minimum from a search about one site. It needn't be the lowest there, nor its charge the stable one. The cell has one defect for about 100 O, and a uniform background cancels any charge. Its O are matched to the perfect film's by the least movement, which also names any vacant site, and a distance from the defect is from the nearest of that site and its H. r²SCAN and LAK are meta-GGAs, and HSE06 is a screened hybrid. A shift is a core electron's binding energy, as XPS sees it, less its element's mean in the perfect cell. An initial-state shift has no hole, and is that of the depth of r²SCAN's 1s level, for the metals too. A shift with the hole comes from the cost in total energy of taking an electron from one atom's O 1s, In 3d, Ga 2p or Zn 2p shell and out of the cell, while the valence electrons relax, without spin, and the atoms and the other core electrons are held. That cost less the 1s level's depth is set against its mean over eight O, or two atoms of that metal, drawn at random from the perfect cell, and the difference is added to the initial-state shift. A defect's cell is aligned with the perfect one on the levels of the half of the atoms that lie furthest from the defect. The atoms described are any hydroxyl's O, the nearest metal to any H on metal and, where electrons are trapped, the nearby metal or pair of metals whose spheres gain most s electrons in r²SCAN. Beside an H, those must also match the metals that hold the electrons in our DFT code. If that leaves no O or no metal, the most changed one is added, which is that within 4 Å whose 1s level the defect moves most, up or down. In, Ga and Zn count as bonded to O within 2.65, 2.35 and 2.5 Å, and to H within 2.45, 2.2 and 2.25, and H to O within 1.3.", "film's_making": "The film is modelled by 8 cubic, periodic and stoichiometric cells of 168 atoms, with no surface and no hydrogen of their own. A learned potential cooled each from a melt, at 10 K/ps from 1,900 to 700 K, at no pressure. r²SCAN relaxed the cells to zero pressure, though a cube keeps a shear stress of about 1 GPa, and aged them: it put a vacancy (neutral, and +2) or a proton at each O, or a hydride beside each metal atom, relaxed, undid that and relaxed again, and kept any form that was over 0.04 eV lower with no O–O or metal–metal bond. A wider search can still find lower ones. A sputtered or ALD film isn't made so, and its structure may differ.", "known_errors": "An initial-state shift can have the wrong sign beside a defect: in our first 450 or so defects, r²SCAN's hole added 0.4 to 1.0 eV at a hydroxyl, and took 0.3 to 1.0 eV from a metal with trapped electrons, 0.2 ± 0.1 from a hydride's metal and 0.1 ± 0.2 from an O beside a vacancy. Beside a charged defect that was alone, with no free carriers, the shifts would be roughly 0.2 eV higher for each positive charge and lower for each negative one, which can be 100% of them, and that isn't added. The few drawn atoms leave the zero of the shifts with a hole unsure by about 0.04 eV, or 8% of a shift of 0.5 eV. In five defects' cells, a cutoff of 600 eV or four k-points moved r²SCAN's shifts by at most 0.01 eV, or 2% of their mean size. Between gases, such shifts were within about 5% of those of PySCF with all electrons, though each metal had only two or three gases. No larger cell was tried, and no second code has repeated a film.", "lab_check": "Against hydroxyls' measured O 1s shifts in eight crystalline hydroxides and oxyhydroxides, r²SCAN's were 14% (0.16 eV) off on average, mostly too small, which passes our bar of 25%. LAK's and HSE06's were 12% off. In amorphous InGaZnO₄, ZnGa₂O₄ and ZnAl₂O₄, seven separations of O 1s from a metal's line, less the same in that metal's own oxide, were 92% (0.23 eV) off in r²SCAN, which misses that bar, though the sources themselves scatter by 0.1 to 0.3 eV. The shifts of metal–metal bonds in GaSe and InSe had the right sign and were 33% too small, but are too few for a test. No shift at a vacancy or a hydride was checked.", "series": "XPS shifts: added H atoms in amorphous InGaZnO₄", "cell": {"name": "cell 3, site 113, from a later search", "atoms_with_no_defect": "In24 Ga24 Zn24 O96", "side_Å": 12.92, "film's_density_g/cm³": 5.84}, "charge": "+1", "hydrogen_is": "a hydroxyl", "atoms_within_4_Å_of_the_defect_or_described_below,_by_their_numbers_in_this_cell,_xyz_in_Å": "H 168: 0.00 0.00 0.00; O 130: 0.92 -0.21 0.29; O 118: -1.67 -0.09 -0.13; Ga 25: 1.10 -1.95 1.00; Ga 43: -1.80 -0.98 1.44; O 135: 0.09 2.42 1.14; In 7: 2.09 1.60 0.84; O 114: 0.13 0.65 -2.69; In 12: -1.90 -1.19 -1.75; O 165: -0.76 -2.48 1.19; O 131: -1.15 0.04 2.85; Ga 42: -1.09 1.91 2.37; Ga 46: 1.05 2.16 -2.34; O 163: 1.50 -1.48 2.70; Zn 58: 1.16 -0.98 -3.13; O 113: 2.60 1.87 -1.38; O 92: 2.69 -1.07 -2.06; O 133: 3.64 0.15 0.47; O 122: -0.37 -2.22 -2.93; In 9: 0.84 0.25 3.69; O 125: 1.93 -3.31 0.14; Ga 40: 3.65 0.31 -1.38; O 148: 2.30 1.45 2.92", "about_this_form": ["The film doesn't go back once this defect is undone, so its changes include a lasting rearrangement."], "atoms": [{"line": "O 1s of atom 130", "is": "a hydroxyl's O", "neighbours_(and_how_many_O_each_metal_has)": "Ga at 1.88 Å (4 O), In at 2.23 Å (6 O); H at 0.992 Å", "from_the_defect_Å": 0.99, "in_the_perfect_film": "Ga at 1.86 Å (4 O), Ga at 2.04 Å (5 O), In at 2.15 Å (6 O)", "moved_from_there_Å": 1.28, "initial-state_shift_in_r²SCAN_eV": 0.02, "of_which_the_change_from_the_perfect_film_eV": 0.59, "shift_with_the_hole_eV": {"r²SCAN": 0.71, "LAK": 0.84, "HSE06": 0.71}}, {"line": "In 3d of atom 7", "is": "the most changed metal within 4 Å", "neighbours": "O at 2.09, 2.15, 2.18, 2.20, 2.23 and 2.30 Å; nearest metal Ga at 3.01 Å", "from_the_defect_Å": 2.77, "in_the_perfect_film": "O at 2.07, 2.12, 2.12, 2.21 and 2.24 Å; nearest metal Ga at 3.03 Å", "moved_from_there_Å": 0.35, "initial-state_shift_in_r²SCAN_eV": -0.24, "of_which_the_change_from_the_perfect_film_eV": -0.48, "shift_with_the_hole_eV": {"r²SCAN": -0.16, "LAK": -0.14, "HSE06": -0.19}}], "other_atoms_within_4_Å": {"columns": "the atom (and its neighbours), its distance from the defect in Å, its initial-state shift in r²SCAN, and the change in that from the perfect film, in eV", "rows": ["O 118 (InGa, was In2Ga) 1.67 -0.13 0.37", "Ga 25 (4 O) 2.45 -0.10 0.15", "Ga 43 (4 O, was 5 O) 2.50 0.07 0.32", "O 135 (InGaZn) 2.68 -0.39 -0.23", "O 114 (GaZn2, was InGaZn2) 2.77 0.29 -0.19", "In 12 (4 O, was 6 O) 2.84 0.54 0.37", "O 165 (Ga3) 2.86 0.69 0.64", "O 131 (In2Ga2) 3.07 0.63 0.03", "Ga 42 (4 O) 3.23 0.08 -0.16", "Ga 46 (4 O) 3.35 0.29 -0.18", "O 163 (In2Ga) 3.43 -0.57 -0.20", "Zn 58 (4 O) 3.48 -0.30 -0.20", "O 113 (InGa2) 3.49 0.27 -0.15", "O 92 (InGaZn) 3.55 -0.51 -0.30", "O 133 (InGa2) 3.67 -0.32 -0.36", "O 122 (InGaZn2) 3.69 0.15 0.11", "In 9 (5 O) 3.80 -0.03 -0.17", "O 125 (InGaZn, was InGaZn2) 3.83 -0.36 -0.18", "Ga 40 (4 O) 3.91 -0.34 -0.17", "O 148 (In2Ga) 3.99 -0.53 -0.15"]}, "initial-state_shifts_in_r²SCAN_of_the_cell's_95_O_other_than_a_hydroxyl's": {"mean_change_from_the_perfect_film_of_the_12_within_4_Å_eV": -0.05, "greatest_eV": {"here": 0.87, "at_the_same_sites_in_the_perfect_film": 1.0}, "number_over_+0.8_eV": {"here": 1, "at_the_same_sites_in_the_perfect_film": 2}}, "rough_addition_to_the_shifts_beside_the_defect_if_it_were_alone,_with_no_background_or_free_carriers,_as_a_point_charge_in_the_film's_calculated_static_permittivity_eV": 0.2, "mean_seconds_for_one_hole_on_16_vCPUs,_with_the_last_two_starting_from_r²SCAN's_orbitals": {"the start in PBEsol": 258, "r²SCAN": 465, "LAK": 464, "HSE06": 2584}, "run_times": ["r²SCAN ground state, with core levels and field gradients, in VASP, 2 runs (168 to 169 atoms): 440 to 699 s each on 16 vCPUs (AMD EPYC, Intel Xeon).", "single points with a core hole in r²SCAN, then LAK, then HSE06, in VASP, 2 runs (169 atoms): 3,617 to 3,927 s each on 16 vCPUs (AMD EPYC, Intel Xeon).", "LAK ground state, with core levels and field gradients, in VASP (169 atoms): 595 s on 16 vCPUs (Intel Xeon).", "HSE06 ground state, with core levels and field gradients, in VASP (169 atoms): 2,349 s on 16 vCPUs (Intel Xeon)."]}